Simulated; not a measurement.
{"formula": "Sc2Mo4Zn3C3", "space_group": "C2/c", "property": "orbital make-up of the electronic states", "method": {"name": "r²SCAN, with Löwdin's projections of the states", "program": "our DFT code", "known_error": "In our tests on 61 crystals, our DFT code and VASP agreed within 0.05 eV on a centre and 1 point on a share nine times in ten, but another choice of orbitals often changes a share by 10 to 60% of itself, and typically moves a centre by 0.1 eV, or by 0.3 for an early metal's d and 0.7 for a metal's p."}, "notes": ["Our DFT code projects the states on free atoms' orbitals, made orthogonal by Löwdin's method, and our own script averages over energy, so counts and shares are approximate.", "A shell's centre is the mean energy of the middle 80% of its filled states, over all its element's atoms, and its marks are the means around their 10% and 90% points. Its count includes its share of the bonds, so a formally empty shell has one too.", "In our tests against measurement (in arXiv:1505.05245 and arXiv:2007.11150), r²SCAN put the d states of Zn and Cd 1.6 to 3.2 eV too high.", "Energies are from the Fermi level, and states are counted down to −17 eV. A shell may have gaps between its marks, so its centre is a mean and needn't be a level. Weight in a distant band can pull a mark far out, and the centre too.", "Densities of states are of both spins, and are converged to about 5%, except beside narrow peaks and in dips. Those at the Fermi level are averaged over about 0.1 eV, so beside a steep edge they take in its tail.", "The rest of the states lies in shells that aren't named, such as most elements' outer s, or in no orbital, as between the atoms. Most metals' empty p shells aren't projected on, so their neighbours' counts and shares take in part of that weight.", "The d shell of Sc is wide enough to take in part of the neighbours' states, so its weight in the filled states and at the Fermi level can be too high."], "values": {"filled_shells": {"Sc 3d": {"electrons_per_atom": 1.9, "centre_eV": -2.46, "lower_mark_eV": -7.3, "upper_mark_eV": -0.4}, "Mo 4d": {"electrons_per_atom": 5.3, "centre_eV": -3.24, "lower_mark_eV": -7.5, "upper_mark_eV": -0.7}, "Zn 3d": {"electrons_per_atom": 9.9, "centre_eV": -7.27, "lower_mark_eV": -7.7, "upper_mark_eV": -6.9}, "C 2p": {"electrons_per_atom": 3.2, "centre_eV": -4.79, "lower_mark_eV": -6.2, "upper_mark_eV": -2.7}}, "states_at_the_fermi_level_per_eV_per_atom": 0.48, "mean_states_per_eV_per_atom_in_ranges_from_the_fermi_level": {"−1.5 to 0 eV": 0.5, "−0.3 to 0 eV": 0.41, "0 to 0.3 eV": 0.55, "0 to 1.5 eV": 0.52}, "shares_at_the_fermi_level_percent": {"Mo 4d": 61, "Sc 3d": 21, "C 2p": 6, "Zn 3d": 1, "the rest": 11}, "states_at_the_fermi_level_per_eV_per_atom_of_its_element": {"Sc 3d": 0.61, "Mo 4d": 0.88, "Zn 3d": 0.016, "C 2p": 0.11}}, "structure": {"cell": {"a": 9.248, "b": 5.351, "c": 13.907, "beta": 103.86}, "sites": [["Sc", "8f", 0.0418, 0.0804, 0.8919], ["Mo", "8f", 0.1117, 0.4064, 0.0804], ["Mo", "8f", 0.2263, 0.4217, 0.4197], ["Zn", "4e", 0, 0.4289, 0.25], ["Zn", "8f", 0.2446, 0.157, 0.2518], ["C", "4c", 0.25, 0.25, 0], ["C", "8f", 0.0846, 0.2533, 0.5002]], "relaxed_in": "r²SCAN", "starting_structure": "a calculated one from the Open Quantum Materials Database"}, "ground_state": {"method": "r²SCAN", "program": "our DFT code", "energy_above_hull_meV_per_atom": 0, "magnetic_order": "none"}, "notes_on_the_results": {"notes": ["Within 1.5 eV of the Fermi level the density of states, per eV and atom and averaged over about 0.1 eV, is highest (0.63) at +0.90 eV. Within 1.5 eV of the Fermi level it is lowest (0.38) at +1.30 eV."]}, "run_times": {"this_property": ["Our DFT code, r²SCAN single point with density of states (24 atoms, 8×8×8 k-mesh, 15×15×15 k-mesh for the density of states): 5.2 min on 16 vCPUs (AMD EPYC)."]}}